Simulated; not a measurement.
{"film": "amorphous In–Zn oxide (In:Zn = 1:1)", "defect": "an oxygen vacancy", "method": "Plane-wave PAW DFT in VASP 6.6.1, with the potentials In_d, Ga_d_GW, Zn, O and H, at 450 eV, in a periodic amorphous cell of about 72 metal atoms, made self-consistent at the one k-point (¼, ¼, ¼). Each run begins with a rough one in PBEsol, which in a charged cell gives a BRMIX warning, as it starts from neutral atoms. Every run is a single point at a structure that r²SCAN relaxed in our DFT code, in a cell that a learned potential had quenched. A defect's structure is a minimum from a search about one site. It needn't be the lowest there, nor its charge the stable one. The cell has one defect for about 100 O, and a uniform background cancels any charge. Its O are matched to the perfect film's by the least movement, which also names any vacant site, and a distance from the defect is from the nearest of that site and its H. r²SCAN and LAK are meta-GGAs, and HSE06 is a screened hybrid. A shift is a core electron's binding energy, as XPS sees it, less its element's mean in the perfect cell. An initial-state shift has no hole, and is that of the depth of r²SCAN's 1s level, for the metals too. A shift with the hole comes from the cost in total energy of taking an electron from one atom's O 1s, In 3d, Ga 2p or Zn 2p shell and out of the cell, while the valence electrons relax, without spin, and the atoms and the other core electrons are held. That cost less the 1s level's depth is set against its mean over eight O, or two atoms of that metal, drawn at random from the perfect cell, and the difference is added to the initial-state shift. A defect's cell is aligned with the perfect one on the levels of the half of the atoms that lie furthest from the defect. The atoms described are any hydroxyl's O, the nearest metal to any H on metal and, where electrons are trapped, the nearby metal or pair of metals whose spheres gain most s electrons in r²SCAN. Beside an H, those must also match the metals that hold the electrons in our DFT code. If that leaves no O or no metal, the most changed one is added, which is that within 4 Å whose 1s level the defect moves most, up or down. In, Ga and Zn count as bonded to O within 2.65, 2.35 and 2.5 Å, and to H within 2.45, 2.2 and 2.25, and H to O within 1.3.", "film's_making": "The film is modelled by 7 cubic, periodic and stoichiometric cells of 162 atoms, with no surface and no hydrogen of their own. A learned potential cooled each from a melt, at 10 K/ps from 1,900 to 700 K, at no pressure. 5 more of this film's cells were dropped for beginning to crystallise. r²SCAN relaxed the cells to zero pressure, though a cube keeps a shear stress of about 1 GPa, and aged them: it put a vacancy (neutral, and +2) or a proton at each O, or a hydride beside each metal atom, relaxed, undid that and relaxed again, and kept any form that was over 0.04 eV lower with no O–O or metal–metal bond. A wider search can still find lower ones. A sputtered or ALD film isn't made so, and its structure may differ.", "known_errors": "An initial-state shift can have the wrong sign beside a defect: in our first 450 or so defects, r²SCAN's hole added 0.4 to 1.0 eV at a hydroxyl, and took 0.3 to 1.0 eV from a metal with trapped electrons, 0.2 ± 0.1 from a hydride's metal and 0.1 ± 0.2 from an O beside a vacancy. Beside a charged defect that was alone, with no free carriers, the shifts would be roughly 0.2 eV higher for each positive charge and lower for each negative one, which can be 100% of them, and that isn't added. The few drawn atoms leave the zero of the shifts with a hole unsure by about 0.04 eV, or 8% of a shift of 0.5 eV. In five defects' cells, a cutoff of 600 eV or four k-points moved r²SCAN's shifts by at most 0.01 eV, or 2% of their mean size. Between gases, such shifts were within about 5% of those of PySCF with all electrons, though each metal had only two or three gases. No larger cell was tried, and no second code has repeated a film.", "lab_check": "Against hydroxyls' measured O 1s shifts in eight crystalline hydroxides and oxyhydroxides, r²SCAN's were 14% (0.16 eV) off on average, mostly too small, which passes our bar of 25%. LAK's and HSE06's were 12% off. In amorphous InGaZnO₄, ZnGa₂O₄ and ZnAl₂O₄, seven separations of O 1s from a metal's line, less the same in that metal's own oxide, were 92% (0.23 eV) off in r²SCAN, which misses that bar, though the sources themselves scatter by 0.1 to 0.3 eV. The shifts of metal–metal bonds in GaSe and InSe had the right sign and were 33% too small, but are too few for a test. No shift at a vacancy or a hydride was checked.", "series": "XPS shifts: oxygen vacancies in amorphous In–Zn oxide (In:Zn = 1:1)", "cell": {"name": "cell 7, site 131", "atoms_with_no_defect": "In36 Zn36 O90", "side_Å": 12.81, "film's_density_g/cm³": 6.32}, "charge": "0", "metals_about_the_vacant_site_in_the_perfect_film": "In3Zn", "atoms_within_4_Å_of_the_defect_or_described_below,_by_their_numbers_in_this_cell,_xyz_in_Å": "the vacant site: 0.00 0.00 0.00; Zn 40: -1.11 1.13 0.28; In 5: 0.83 -0.11 1.78; In 28: -1.03 -0.77 -1.56; O 109: 2.51 0.22 0.33; O 100: 0.53 0.13 -2.80; In 24: 2.24 0.65 -1.68; O 126: 1.23 -2.25 1.36; O 145: -2.49 0.92 -1.22; In 25: -0.61 -2.93 0.60; O 114: 0.03 -2.67 -1.48; O 121: -2.66 0.82 1.43; O 153: -0.64 3.05 0.39; O 113: -2.45 -2.20 -0.30; Zn 57: 2.82 -1.71 0.23; O 157: -0.37 0.77 3.37; O 134: 1.94 2.67 -1.36; O 86: 1.86 2.27 2.07; O 117: -1.69 -2.18 2.31; O 135: 2.76 -1.59 -1.74; In 3: 1.46 3.42 0.45; In 10: -3.38 -1.21 1.42; O 78: 2.57 -0.22 2.98", "about_this_form": ["In r²SCAN this form's highest filled level lies 0.3 to 0.7 eV under the conduction edge. "], "atoms": [{"line": "O 1s of atom 109", "is": "the most changed O within 4 Å", "neighbours_(and_how_many_O_each_metal_has)": "Zn at 1.95 Å (4 O), In at 2.07 Å (5 O), In at 2.14 Å (6 O), In at 2.25 Å (5 O)", "from_the_defect_Å": 2.55, "in_the_perfect_film": "Zn at 1.93 Å (4 O), In at 2.07 Å (6 O), In at 2.08 Å (6 O), In at 2.29 Å (6 O)", "moved_from_there_Å": 0.23, "initial-state_shift_in_r²SCAN_eV": 0.12, "of_which_the_change_from_the_perfect_film_eV": 0.33, "shift_with_the_hole_eV": {"r²SCAN": 0.12, "LAK": 0.09, "HSE06": 0.1}}, {"line": "In 3d of atom 5", "is": "a metal with a share of the trapped electrons", "neighbours": "O at 2.13, 2.18, 2.22, 2.25 and 2.62 Å; nearest metal Zn at 2.74 Å", "from_the_defect_Å": 1.96, "in_the_perfect_film": "O at 2.09, 2.11, 2.15, 2.19, 2.29 and 2.48 Å; nearest metal Zn at 2.98 Å", "moved_from_there_Å": 0.17, "s_electrons_gained_in_r²SCAN": 0.07, "initial-state_shift_in_r²SCAN_eV": 0.44, "of_which_the_change_from_the_perfect_film_eV": 0.34, "shift_with_the_hole_eV": {"r²SCAN": -0.13, "LAK": -0.13, "HSE06": -0.16}}, {"line": "Zn 2p of atom 40", "is": "a metal with a share of the trapped electrons", "neighbours": "O at 1.95, 1.98 and 2.05 Å; nearest metal In at 2.64 Å", "from_the_defect_Å": 1.61, "in_the_perfect_film": "O at 1.93, 1.93, 1.95 and 2.00 Å; nearest metal Zn at 2.86 Å", "moved_from_there_Å": 0.37, "s_electrons_gained_in_r²SCAN": 0.06, "initial-state_shift_in_r²SCAN_eV": 1.19, "of_which_the_change_from_the_perfect_film_eV": 0.99, "shift_with_the_hole_eV": {"r²SCAN": 0.34, "LAK": 0.27, "HSE06": 0.31}}], "other_atoms_within_4_Å": {"columns": "the atom (and its neighbours), its distance from the defect in Å, its initial-state shift in r²SCAN, and the change in that from the perfect film, in eV", "rows": ["In 28 (5 O, was 6 O) 2.03 0.47 0.49", "O 100 (In4) 2.85 0.55 0.17", "In 24 (5 O, was 6 O) 2.88 0.24 0.12", "O 126 (In2Zn2) 2.90 0.27 0.08", "O 145 (In2Zn2) 2.92 -0.13 0.20", "In 25 (5 O) 3.05 -0.11 0.03", "O 114 (In2Zn2) 3.05 0.24 0.15", "O 121 (In3Zn) 3.13 0.24 -0.01", "O 153 (InZn3) 3.14 0.69 -0.06", "O 113 (In4) 3.30 0.27 0.02", "Zn 57 (4 O) 3.31 0.27 0.06", "O 157 (In3Zn) 3.47 0.27 -0.06", "O 134 (In3) 3.56 -0.12 0.00", "O 86 (In3Zn) 3.59 0.06 -0.15", "O 117 (In3) 3.60 -0.23 0.01", "O 135 (In2Zn2) 3.63 0.36 0.03", "In 3 (4 O) 3.74 -0.07 -0.07", "In 10 (6 O) 3.86 0.10 -0.04", "O 78 (In2Zn2) 3.94 -0.30 -0.01"]}, "initial-state_shifts_in_r²SCAN_of_the_cell's_89_O": {"mean_change_from_the_perfect_film_of_the_14_within_4_Å_eV": 0.05, "greatest_eV": {"here": 0.69, "at_the_same_sites_in_the_perfect_film": 0.75}, "number_over_+0.8_eV": {"here": 0, "at_the_same_sites_in_the_perfect_film": 0}}, "mean_seconds_for_one_hole_on_16_vCPUs,_with_the_last_two_starting_from_r²SCAN's_orbitals": {"the start in PBEsol": 205, "r²SCAN": 428, "LAK": 476, "HSE06": 2089}, "run_times": ["r²SCAN ground state, with core levels and field gradients, in VASP, 2 runs (161 to 162 atoms): 516 to 746 s each on 16 vCPUs (AMD EPYC, Intel Xeon).", "single points with a core hole in r²SCAN, then LAK, then HSE06, in VASP, 3 runs (161 atoms): 2,790 to 3,553 s each on 16 vCPUs (AMD EPYC).", "LAK ground state, with core levels and field gradients, in VASP (161 atoms): 823 s on 16 vCPUs (Intel Xeon).", "HSE06 ground state, with core levels and field gradients, in VASP (161 atoms): 2,449 s on 16 vCPUs (Intel Xeon)."]}